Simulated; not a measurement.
{"formula": "CuGaS2", "space_group": "I-42d", "property": "the gap and the moments in HISS, a hybrid with two range separations", "method": {"name": "a middle-range hybrid, starting from the crystal as relaxed in r²SCAN", "program": "dft", "run_in": "HISS", "in_general": "HISS has exact exchange only at middle range (Lucero et al., 2012). Spin–orbit coupling and zero-point motion are left out. Allowing for those, in our tests it usually beat HSE06 in main-group semiconductors above 1.5 eV (tetrahedral ones mostly within 0.3), copper and silver halides, and wide-gap ionic crystals, though there it stays too narrow. Narrower gaps were too wide, and transition-metal oxides' by up to 3 eV. The DFT code gives the levels and the moments, and our own scripts find the band edges among them.", "caveats": ["The authors of HISS fitted its three parameters partly to the band gaps of a small set of solids, and this crystal may have been among them."]}, "notes": ["The DFT code calculated the crystal as relaxed in r²SCAN, with no atom moved, in HISS, which has exact exchange only at middle range, on PBE: at most 36%, where two electrons are 0.8 Å apart, and none where they meet or are far apart."], "structure": {"cell": {"a": 5.319, "c": 10.513}, "sites": [["Cu", "4a", 0, 0, 0], ["Ga", "4b", 0, 0, 0.5], ["S", "8d", 0.2501, 0.25, 0.125]], "relaxed_in": "r²SCAN", "starting_structure": "a measured one from the Crystallography Open Database"}, "values": {"band_gap_by_HISS_in_eV": 2.73, "excess_of_the_least_direct_gap_over_the_band_gap_by_HISS_in_eV": 0}, "notes_on_the_results": {"notes": ["Band gap (HISS): 2.73 eV, direct, at Γ. r²SCAN's own gap is 1.25 eV, and direct."]}, "run_times": {"this_calculation": ["HISS single point with band energies (8 atoms, 5×5×5 k-mesh, bands at 2 k-points): 61 s on 16 vCPUs (Intel Xeon)."]}}